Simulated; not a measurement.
{"formula": "Lu3B5O12", "space_group": "Pmna", "property": "point defect", "of": {"defect": "Cl on O's site", "site": ["O", "4h", 0, 0.242, 0.0697]}, "method": {"name": "DD-RSH-CAM supercell at one k-point, with the atoms held where r²SCAN left them after a search in PBEsol, and corrected for its size", "program": "VASP 6.6.1, with our DFT code for the band gap and the permittivities, and pydefect 0.10.1 for the correction", "known_error": "Seventeen donors' levels were 0.19 eV from measured ones on average, but the six deeper than 0.1 eV were 0.4 off and the worst 1.7."}, "notes": ["VASP then ran DD-RSH-CAM on four of the defect's structures and on the perfect cell, with the atoms held. Those are the states that were stable in r²SCAN or might become so, and the hybrid hasn't tested any other charge. The valence-band top is the perfect cell's highest level, moved by r²SCAN's step from its k-point to the true top, and the gap of 9.0 eV is DD-RSH-CAM's by our DFT code. DD-RSH-CAM's share of exact exchange falls from 100% at short range to 29% at long range, which is the inverse of the crystal's electronic permittivity, and is half way between at 0.3 Å.", "Only the nearest neighbours are listed, so longer bonds may be left out.", "In our tests on nine oxides of Zn, Cd or main-group metals, DD-RSH-CAM's gap was always wider than the measured one, by 0.7 eV on average. So this gap may be too wide, and levels may lie nearer one edge or both than is given.", "The remaining notes are on the crystal's structure and ground state.", "The measured crystal that matches it was made under high pressure, and may be only metastable at normal pressure.", "The gap in r²SCAN is typically 20 to 30% too narrow, by our tests."], "caution": "Some of these results are doubtful; see the notes after them.", "values": {"host_band_gap_eV": 8.99, "stable_charges": [1, -1], "transition_levels": [{"charges": "+1/-1", "above_valence_band_eV": 7.15, "below_conduction_band_eV": 1.84}]}, "structure": {"cell": {"a": 12.728, "b": 4.573, "c": 12.424}, "sites": [["Lu", "4e", 0.1322, 0, 0], ["Lu", "8i", 0.1354, 0.0028, 0.3064], ["B", "4f", 0.3384, 0.5, 0], ["B", "4h", 0, 0.4575, 0.3736], ["B", "4h", 0, 0.4628, 0.1492], ["B", "8i", 0.2019, 0.4677, 0.8491], ["O", "4g", 0.25, 0.66, 0.25], ["O", "4h", 0, 0.2394, 0.6398], ["O", "4h", 0, 0.242, 0.0697], ["O", "4h", 0, 0.3043, 0.2613], ["O", "8i", 0.0949, 0.3396, 0.855], ["O", "8i", 0.0959, 0.335, 0.4257], ["O", "8i", 0.2041, 0.2215, 0.1517], ["O", "8i", 0.2331, 0.3087, 0.5644]], "relaxed_in": "r²SCAN", "starting_structure": "a measured one from the Crystallography Open Database"}, "ground_state": {"method": "r²SCAN", "program": "our DFT code", "energy_above_hull_meV_per_atom": 0, "magnetic_order": "none"}, "notes_on_the_results": {"notes": ["Charges from +1 to −1 were calculated, in a supercell of 160 atoms whose images lie 9.1 Å apart. There, at one mean-value k-point, away from Γ, VASP relaxed 13 defect structures with PBEsol, and then, with r²SCAN, the best at each charge that the defect held. A relaxation stops, often at its first step in the second functional, once it is predicted to gain under 4 meV more in the first or 8 meV in the second, and that gain is counted. One that runs out of steps may have up to 50 meV left. The size correction (after Kumagai and Oba) uses a static permittivity of 9.6 to 10.1 by axis. Of three sites it is on the one that is lowest at a charge of +1, by 0.48 and 2.81 eV in PBEsol. Its other charges were started only there, and on another site its levels may differ. Of the eight sites that O has, only three were calculated.", "As the Fermi level rises through the gap, the defect's charge goes from +1 to −1. (+1/−1) lies 7.15 eV above the valence-band top and 1.84 eV below the conduction-band bottom. It takes more than one electron at once (negative U), and there the charge 0 lies 0.77 eV higher.", "Counting from the valence-band top, the study from r²SCAN's energies, in HSE06's gap of 7.2 eV, has (+1/−1) at 5.84 eV. That puts (+1/−1) 1.33 eV below HSE06's conduction-band bottom.", "At a charge of +1, it has 1 B at 1.90 Å and 2 Lu at 2.44 Å, where O had 1 B at 1.41 Å and 2 Lu at 2.19 Å. At a charge of −1, it has 2 Lu at 2.39 Å, 6 O at 2.58 to 2.86 Å and 1 B at 2.61 Å, where O had 1 B at 1.41 Å, 2 Lu at 2.19 Å and 6 O at 2.40 to 2.81 Å, and one B atom has moved 1.2 Å away from the defect's site.", "At a charge of −1 the extra electrons spread widely from each of the search's usual starting structures that settled in PBEsol, whose conduction band lies too low. So three distorted starting structures were relaxed again at a k-point where that band lies 0.28 eV higher. The lowest structure that kept those electrons localised was relaxed in r²SCAN at the usual k-point, and kept them there too."]}, "run_times": {"this_property": ["Our DFT code, r²SCAN DFPT permittivity and Born charges with their ground state (80 atoms, 12 k-points, further k-points of its own for the field's response): 1.7 min on 16 vCPUs (Intel Xeon).", "Our DFT code, RPA@r²SCAN dielectric matrix at one q-point with its ground state (80 atoms, 2 k-points, 3,016 empty bands, 100 eV screening cutoff): 13 min on 16 vCPUs (Intel Xeon).", "Our DFT code, DD-RSH-CAM single point (80 atoms, 8 k-points): 4.2 min on 32 vCPUs (Intel Xeon).", "Our DFT code, DD-RSH-CAM's screened stand-in single point with band energies (80 atoms, 8 k-points, bands at 2 k-points): 6.7 min on 32 vCPUs (Intel Xeon).", "Our DFT code, r²SCAN single point (80 atoms, 12 k-points): 9 s on 16 vCPUs (AMD EPYC).", "Our DFT code, HSE06 single point with band energies (80 atoms, 8 k-points, bands at 2 k-points): 5.3 min on 32 vCPUs (Intel Xeon).", "Our DFT code, r²SCAN single point with band energies (80 atoms, 32 k-points, bands at 4 k-points): 22 s on 16 vCPUs (AMD EPYC).", "Our DFT code, r²SCAN DFPT Γ-point phonons, permittivity and Born charges with their ground state (80 atoms, 12 k-points, further k-points of its own for the field's response): 4.2 min on 16 vCPUs (AMD EPYC).", "pydefect, finite-size charge corrections, 19 runs: 2 to 17 s each on 4 vCPUs, summing to 86 s.", "Its runs, timed or not, include those on the perfect crystal, and the semilocal search for the defect's structures."]}}